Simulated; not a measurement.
{"formula": "Ca2ScNi7P3", "space_group": "I-4m2", "property": "plasma frequency and Fermi velocity", "method": {"name": "r²SCAN", "program": "The DFT code and BoltzTraP2 26.3.1", "known_error": "In our tests on 28 metals, its plasma frequencies missed the measured ones by 13% in the median and were mostly too high, most of all in the magnets Fe and FeSn, at 1.7 and 2.6 times the measured."}, "notes": ["BoltzTraP2 interpolated the bands from 273 irreducible k-points. The sums over the Fermi surface are at 300 K, without spin–orbit coupling. The plasma frequency is Drude's, unscreened. All electrons are taken to have one mean free path λ, which isn't calculated. Correlations that make electrons heavier are left out."], "structure": {"cell": {"a": 3.854, "c": 24.785}, "sites": [["Ca", "4e", 0, 0, 0.1641], ["Sc", "2a", 0, 0, 0], ["Ni", "2b", 0, 0, 0.5], ["Ni", "4e", 0, 0, 0.291], ["Ni", "4f", 0, 0.5, 0.0705], ["Ni", "4f", 0, 0.5, 0.5712], ["P", "2c", 0, 0.5, 0.25], ["P", "4e", 0, 0, 0.3814]], "relaxed_in": "r²SCAN", "starting_structure": "a calculated one, made by putting other elements into a structure from the Materials Project or the Crystallography Open Database and relaxing it with the learned potential PET-OMat"}, "values": {"plasma_frequency_eV": 2.66, "rms_fermi_velocity_1e5_m_per_s": 2.74, "resistivity_times_mean_free_path_1e-16_ohm_m2": 20.4, "lowest_plasma_frequency_eV": 1.1, "highest_plasma_frequency_eV": 3.17, "resistivity_times_mean_free_path_along_best_axis_1e-16_ohm_m2": 14.6, "resistivity_times_mean_free_path_along_worst_axis_1e-16_ohm_m2": 100}, "ground_state": {"method": "r²SCAN", "program": "dft", "energy_above_hull_meV_per_atom": 40, "magnetic_order": "none"}, "notes_on_the_results": {"notes": ["The plasma frequency is 3.17 eV in the ab plane and 1.10 along c, with a root mean square of 2.66. On their own k-mesh, these sums have 0.51 states per eV and atom at the Fermi level.", "The resistivity times λ is 14.6 × 10⁻¹⁶ Ω m² in the ab plane and 100 along c, with a harmonic mean of 20.4."]}, "run_times": {"this_property": ["r²SCAN single point with band energies (13 atoms, 256 k-points, bands at 51 k-points): 35 s on 4 vCPUs (AMD EPYC).", "r²SCAN single point with band energies, 4 runs (13 atoms, 256 k-points): from 20 s (bands at 119 k-points) to 35 s (bands at 320 k-points) on 16 vCPUs (AMD EPYC), summing to 1.9 min.", "BoltzTraP2, band interpolation and Boltzmann transport, 3 runs (13 atoms, 10 bands): from 3 s (51 irreducible k-points) to 5 s (273 irreducible k-points) on 4 vCPUs (AMD EPYC), summing to 12 s.", "Together these used 33 vCPU-minutes."]}}